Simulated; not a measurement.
{"formula": "MnNi9In2", "space_group": "P4/mmm", "property": "electric field gradients and quadrupole couplings", "method": {"name": "r²SCAN", "program": "dft", "known_error": "In our tests on 74 crystals, none a known magnet or with a U, 83 quadrupole couplings lay typically 10% from the measured ones, but small ones can be far off, and in four salts with nearly degenerate d orbitals Fe's Mössbauer splittings were mostly 1.6 to 3 times too large."}, "notes": ["Spin–orbit coupling is left out, which can move the gradients at and beside In. In our tests it moved some heavy elements' by next to nothing, and Bi's in Bi₂Se₃ by over half.", "The gradients are those of the magnetic state, whose order, uneven filling of the orbitals or slight distortion can give a site a gradient or an asymmetry that the structure's symmetry forbids.", "The remaining notes are on the crystal's structure and ground state.", "r²SCAN can give a metal moments that are too large, or that the real one lacks, and can choose the wrong order."], "caution": "Some of these results are doubtful; see the notes after them.", "values": {"sites": null}, "structure": {"cell": {"a": 3.659, "c": 10.89}, "sites": [["Mn", "1a", 0, 0, 0], ["Ni", "1c", 0.5, 0.5, 0], ["Ni", "2e", 0, 0.5, 0.5], ["Ni", "2h", 0.5, 0.5, 0.3294], ["Ni", "4i", 0, 0.5, 0.1554], ["In", "2g", 0, 0, 0.3281]], "relaxed_in": "r²SCAN", "starting_structure": "a guess, made by putting other elements into a known structure and scaling its cell"}, "ground_state": {"method": "r²SCAN", "program": "dft", "energy_above_hull_meV_per_atom": 57, "magnetic_order": "ferromagnetic"}, "notes_on_the_results": {"notes": ["The gradients are for atoms at rest. Vzz is the tensor's principal value of largest size, in 10²¹ V/m², and η its asymmetry. C_Q is the size of eQVzz/h, for ¹¹⁵In, which has spin 9/2 and Q = +772 mb (Stone, IAEA, INDC(NDS)-0833, 2021). A site's number counts its element's sites in the structure's order. None is given as a value, since a gradient at In didn't settle.", "The gradient at In didn't settle, since its Vzz of about +0.16 changes by 0.09 on a coarser mesh of k-points.", "Vzz at other sites: Mn −0.03, Ni1 +0.61, Ni2 +0.73, Ni3 −0.30, Ni4 −0.49.", "At another element's site that isn't called unsure, a coarser mesh of k-points may change the gradient by up to a quarter, or by 0.04 × 10²¹ V/m² where it is small."]}, "run_times": {"this_property": ["r²SCAN single point with electric field gradients, 2 runs (12 atoms, spin-polarised): 22 s (588 k-points) and 46 s (1,296 k-points) on 16 vCPUs (AMD EPYC)."]}}